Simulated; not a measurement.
{"formula": "Ti4ZnGa3", "space_group": "Fmmm", "property": "surface energy and work function", "of": {"face": "(0 0 1)", "termination": "half a plane of ZnGa, with 2 Ti at 1.40 Å beneath it as cut"}, "method": {"name": "r²SCAN on a slab", "program": "dft", "known_error": "In our r²SCAN tests, work functions were 0.2 eV too low on average and up to 0.7 (37 faces of 16 crystals), and five elements' mean surface energies within 21% of measurement; compounds' are untested."}, "notes": ["The surface stress is rough: in our test on one face of a metal, it went from 0.8 to 1.9 N/m with the mesh and the thickness.", "The cut leaves half of one plane on each side, and a face that ends in a whole plane can have very different values.", "The slab is bare and stoichiometric. A learned potential (PET-OMat) chose its cut and starting positions, from which r²SCAN relaxed it. A reconstruction may have been missed, and no other thickness was tried."], "values": {"surface_energy_J_per_m2": 2.03, "work_function_eV": 4.44, "tensile_surface_stress_averaged_over_directions_N_per_m": 1.1, "outer_atoms_move_out_from_slab_middle_A": {"Zn": -0.09, "Ga": -0.09}}, "structure": {"cell": {"a": 5.619, "b": 7.8, "c": 11.215}, "sites": [["Ti", "16j", 0.25, 0.25, 0.1248], ["Zn", "4a", 0, 0, 0], ["Ga", "4b", 0, 0, 0.5], ["Ga", "8i", 0, 0, 0.2478]], "relaxed_in": "r²SCAN", "starting_structure": "a calculated one from the Alexandria database", "slab": {"atoms": 48, "thickness_A": 16.8, "surface_cell": {"a": 5.62, "b": 7.8, "gamma": 90.0}}}, "ground_state": {"method": "r²SCAN", "program": "dft", "energy_above_hull_meV_per_atom": 12, "magnetic_order": "none"}, "notes_on_the_results": {"notes": ["The cut breaks 18.3 Ti–Ga (2.78 Å), 18.3 Ti–Zn (2.78 Å), 9.1 Ti–Ti (2.80 Å), 4.6 Ga–Ga (2.83 Å) and 4.6 Zn–Ga (2.78 Å) bonds per nm², for the two new faces together.", "Another cut of this face gives 2.12 J/m², as the mean of its two sides."]}, "run_times": {"this_property": ["The learned potential PET-OMat, first guess at the structure, which DFT may not use (8 atoms): 9 s on 4 vCPUs (AMD EPYC).", "The learned potential PET-OMat, screening and relaxations of candidate slabs, 3 runs (at most 112 atoms): from 28 s (1 face) to 2.4 min (13 faces) on 16 vCPUs (AMD EPYC), summing to 3.5 min.", "r²SCAN relaxation in a fixed cell, 2 runs (48 atoms, cell with vacuum): 37 s (25 k-points, 4 steps) and 54 s (24 k-points, 5 steps) on 16 vCPUs (AMD EPYC).", "r²SCAN single point, 2 runs: 1.7 min (48 atoms, 49 k-points, cell with vacuum) and 1.7 min (8 atoms, 1,617 k-points) on 4 vCPUs.", "r²SCAN single point, 2 runs: 44 s (16 atoms, 864 k-points) and 2.4 min (48 atoms, 54 k-points, cell with vacuum) on 16 vCPUs.", "r²SCAN relaxation in a fixed cell, 3 runs (cell with vacuum): from 50 s (48 atoms, 35 k-points, 4 steps) to 83 s (24 atoms, 48 k-points, 5 steps) on 16 vCPUs (Intel Xeon), summing to 3.1 min.", "r²SCAN single point, 6 runs: from 14 s (8 atoms, 12×12×12 k-mesh) to 2.0 min (24 atoms, 108 k-points, cell with vacuum) on 16 vCPUs (Intel Xeon), summing to 5.3 min.", "Together these used 4.6 vCPU-hours.", "These runs were for 5 cuts of its faces together."]}}